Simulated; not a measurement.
{"formula": "LuSeBr", "space_group": "Pmmn", "property": "Bader charges", "method": {"name": "r²SCAN+rVV10, with Bader's analysis of the density", "program": "our DFT code", "known_error": "In our tests on over 100 crystals, our DFT code's and VASP's mean charges of an element differed by 0.01 e in the median, and by about 0.3 e at most, in perchlorates, where our DFT code's match a calculation with all the electrons."}, "notes": ["A Bader charge is not an oxidation state: in a salt it's usually smaller, and in an alloy it also counts how the atoms share the space.", "Our own script averages the atoms' charges, and gives any maximum of the density on a bond between two like atoms of a non-metal or metalloid to those atoms.", "The remaining notes are on the crystal's structure and ground state.", "The gap in r²SCAN+rVV10 is typically 20 to 30% too narrow, by our tests."], "caution": "The crystal's structure or ground state is in some doubt; see the notes after the results.", "values": {"mean_charges_e": {"Lu": 1.97, "Se": -1.28, "Br": -0.69}, "mean_basin_volumes_Å3": {"Lu": 14.3, "Se": 34.4, "Br": 38.1}}, "structure": {"origin_choice": 2, "cell": {"a": 3.986, "b": 5.524, "c": 7.901}, "sites": [["Lu", "2a", 0.25, 0.25, 0.1399], ["Se", "2b", 0.25, 0.75, 0.109], ["Br", "2b", 0.25, 0.75, 0.6207]], "relaxed_in": "r²SCAN+rVV10", "starting_structure": "a calculated one, made by putting other elements into a structure from the Materials Project or the Crystallography Open Database and relaxing it with the learned potential PET-OMat"}, "ground_state": {"method": "r²SCAN+rVV10", "program": "our DFT code", "energy_above_hull_meV_per_atom": 0, "magnetic_order": "none"}, "notes_on_the_results": {"notes": ["The remaining notes are on the crystal's structure and ground state.", "The crystal's relaxation moved far from the starting structure."]}, "run_times": {"this_property": ["Our DFT code, r²SCAN+rVV10 single point with Bader charges (6 atoms, 210 k-points): 25 s on 4 vCPUs (Intel Xeon)."]}}